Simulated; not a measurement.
{"formula": "Pd3GeSe", "space_group": "Pmc2_1", "property": "Bader charges", "method": {"name": "r²SCAN, with Bader's analysis of the density", "program": "our DFT code", "known_error": "In our tests on over 100 crystals, our DFT code's and VASP's mean charges of an element differed by 0.01 e in the median, and by about 0.3 e at most, in perchlorates, where our DFT code's match a calculation with all the electrons."}, "notes": ["A Bader charge is not an oxidation state: in a salt it's usually smaller, and in an alloy it also counts how the atoms share the space.", "Our own script averages the atoms' charges, and gives any maximum of the density on a bond between two like atoms of a non-metal or metalloid to those atoms.", "Electrons between the atoms, as in an electride, count as an atom's unless the density has a maximum there."], "values": {"mean_charges_e": {"Pd": -0.1, "Ge": 0.54, "Se": -0.24}, "mean_basin_volumes_Å3": {"Pd": 17.4, "Ge": 15.3, "Se": 23.6}}, "structure": {"cell": {"a": 3.953, "b": 7.393, "c": 6.238}, "sites": [["Pd", "2a", 0, 0.0814, 0], ["Pd", "2a", 0, 0.3016, 0.3843], ["Pd", "2b", 0.5, 0.1761, 0.6672], ["Ge", "2b", 0.5, 0.1428, 0.2537], ["Se", "2a", 0, 0.3701, 0.7786]], "relaxed_in": "r²SCAN", "starting_structure": "a calculated one from the Alexandria database"}, "ground_state": {"method": "r²SCAN", "program": "our DFT code", "energy_above_hull_meV_per_atom": 120, "magnetic_order": "none"}, "run_times": {"this_property": ["Our DFT code, r²SCAN single point with Bader charges (10 atoms, 480 k-points): 1.7 min on 4 vCPUs (Intel Xeon)."]}}